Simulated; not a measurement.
{"material": "P4/mbm Mo₃B₂(100) on Pm-3m MgAu(110)", "family": "joints between two conductors", "design": {"substrate": "MgAu", "film": "Mo3B2", "fit": 1}, "method": "One abrupt interface between two stoichiometric slabs in vacuum, at 0 K, with the film strained to the substrate. Indices are on the axes of each space group's standard setting. Each crystal was relaxed beforehand in r²SCAN+rVV10 in VASP. The learned potential PET-MAD ranked its faces and endings, and with D3 chose the arrangement, and but for magnetic metals and some other magnets set the film's thinning and inner displacements and each slab's far face, which DFT holds as they are. r²SCAN+rVV10 in our DFT code (PAW, 480 eV, dipole correction) relaxed up to 6 Å on each side of the interface, and the same atoms of each slab alone, for up to three pairs of endings. The values are those of the pair with the highest work of separation less the cost of its two cuts, which is the potential's less what the bare slabs gain in DFT.", "check_against_measurements": {"summary": "The works were compared with published values for 30 pairs. The 6 pairs of solid elements, whose values rest on estimated surface energies, were 0.27 J/m² off (root mean square), but the 24 of a metal on a carbide, nitride or boride, mostly measured as liquid drops and then raised by 28% (the median by which the solid metals' calculated surface energies exceed their liquids' measured surface tensions), were 1.3 J/m² too high on average, and their differences hardly beat predicting none (1.15 against 1.26 J/m²). The work functions of 41 faces, nearly all of elements, were 0.31 eV off, and 0.11 eV too low on average. Works between other compounds, and the distance, are unchecked. About a fifth of the library was added after this comparison: most of its magnets, ordered alloys and semimetals, every crystal of over 24 atoms, and those with Pr, Nd or a noble gas.", "properties": {"work of separation": {"bar": "missed, with an error in a change of 1.18 J/m², against a bar of 0.45 and 1.44 for predicting no change", "least_change_taken_as_resolved": "1.45 J/m²"}, "contact potential": {"bar": "missed, with an error in a change of 0.41 eV, against a bar of 0.30 and 0.82 for predicting no change", "least_change_taken_as_resolved": "0.45 eV"}}}, "warnings": ["Nothing tests how far the two crystals would react in time, or whether this interface could be grown. Other faces, endings or oxygen contents can give very different values."], "caution": "Some of these results are doubtful; see the notes after them.", "substrate": {"formula": "MgAu", "space_group": "Pm-3m", "lattice_lengths_A": [3.253, 3.253, 3.253], "face": "(110)", "cells_in_the_ending": 1, "outer_planes_before_relaxing": "MgAu, MgAu at 2.3 Å", "on_the_relaxed_bare_face": "each element's outermost atom lies at a depth of 0.0 Å for Mg and 0.2 Å for Au", "bare_work_function_eV": 4.23}, "film": {"formula": "Mo3B2", "space_group": "P4/mbm", "lattice_lengths_A": [6.01, 6.01, 3.142], "face": "(100)", "cells_in_the_ending": 1, "outer_planes_before_relaxing": "Mo, B at 0.4 Å, Mo at 1.0 Å, B at 1.7 Å", "on_the_relaxed_bare_face": "each element's outermost atom lies at a depth of 0.0 Å for Mo and 0.3 Å for B", "note": "The lattice lengths are the unstrained crystal's, and the bare levels the strained film's.", "bare_work_function_eV": 4.54}, "fit": "3 cells of Mo₃B₂(100) on 4 of MgAu(110), with [001] along [001], in 59.9 Å² and 100 atoms; the film is strained by +3.5% and +2.1% in the plane and −1.5% along its normal", "values": {"work_of_separation_J_per_m2": 2.9, "shortest_distance_across_A": 2.38, "contact_potential_eV": 0.31}, "standard_errors": {}, "definitions": {"work_of_separation_J_per_m2": "The energy to part the interface into two relaxed slabs, with the film still strained.", "shortest_distance_across_A": "The shortest distance between an atom of the substrate and one of the film.", "contact_potential_eV": "The film's work function less the substrate's, on the bare faces that join."}, "search": ["the learned potential PET-MAD, with D3's dispersion, relaxed 30 placings of 3 pairs of endings, and has a work of separation of 3.23 J/m² for this one", "MgAu ends, before relaxing and in one cell of its face, in MgAu, MgAu at 2.3 Å", "Mo₃B₂ ends, before relaxing and in one cell of its face, in Mo, B at 0.4 Å, Mo at 1.0 Å, B at 1.7 Å"], "other_endings": ["in the same DFT with Mo₃B₂ ending in Mo, B at 0.7 Å, Mo at 1.0 Å, Mo at 2.0 Å, which ranks 0.27 J/m² behind: contact potential −0.38 eV and work of separation 2.89 J/m², with a bare work function of 3.85 eV for Mo₃B₂ and B–Au nearest across (its joined cell's furthest atom, of Au, moved 1.86 Å; less sure, for a rearranged joined cell)", "in the same DFT with Mo₃B₂ ending in B, Mo at 0.4 Å, Mo at 1.3 Å, B at 1.7 Å, which ranks 0.43 J/m² behind: contact potential +0.39 eV and work of separation 2.74 J/m², with a bare work function of 4.62 eV for Mo₃B₂ and B–Mg nearest across (its joined cell's furthest atom, of Mg, moved 0.92 Å)"], "bonding": "shortest distance across 2.38 Å (B–Au, the film's atom first); contacts within 1.17 times their covalent radii and 0.7 Å of both atoms' shortest: B–Au 5.0 per nm² at 2.38–2.41 Å, B–Mg 5.0 per nm² at 2.51–2.56 Å, Mo–Au 20.0 per nm² at 2.79–3.15 Å, Mo–Mg 18.4 per nm² at 2.88–3.31 Å", "structure": {"cell_A": [[3.253, 0.0, 0.0], [0.0, 18.403, 0.0], [0.0, 0.0, 35.84]], "symbols": "Mg Au Mg Au Mg Au Mg Au Mg Au Mg Au Mg Au Mg Au Mg Au Mg Au Mg Au Mg Au Mg Au Mg Au Mg Au Mg Au Mg Au Mg Au Mg Au Mg Au Mo B Mo B Mo Mo B Mo B Mo Mo B Mo B Mo Mo B Mo B Mo Mo B Mo B Mo Mo B Mo B Mo Mo B Mo B Mo Mo B Mo B Mo Mo B Mo B Mo Mo B Mo B Mo Mo B Mo B Mo Mo B Mo B Mo", "substrate_atoms": 40, "positions_from_the_learned_potential_A": [[3.25, 18.4, 7.0], [1.63, 2.3, 7.16], [3.25, 2.3, 9.36], [1.62, 18.4, 9.36], [0.0, 0.0, 11.65], [1.63, 2.3, 11.65], [0.0, 2.32, 14.0], [1.63, 0.05, 13.71], [1.63, 18.13, 16.24], [1.63, 2.41, 16.22], [3.25, 4.6, 7.0], [1.63, 6.9, 7.16], [3.25, 6.9, 9.36], [1.62, 4.6, 9.36], [0.0, 4.6, 11.65], [1.63, 6.9, 11.65], [0.0, 6.96, 13.98], [1.63, 4.59, 14.15], [0.0, 4.47, 16.86], [1.63, 6.63, 16.22], [3.25, 9.2, 7.0], [1.63, 11.5, 7.16], [3.25, 11.5, 9.36], [1.62, 9.2, 9.36], [0.0, 9.2, 11.65], [1.63, 11.5, 11.65], [0.0, 11.41, 14.03], [1.63, 9.23, 14.66], [0.01, 9.87, 16.98], [1.63, 11.96, 16.28], [3.25, 13.8, 7.0], [1.63, 16.1, 7.16], [3.25, 16.1, 9.36], [1.62, 13.8, 9.36], [0.0, 13.8, 11.65], [1.63, 16.1, 11.65], [0.0, 16.15, 14.03], [1.63, 13.71, 13.76], [1.63, 14.59, 16.16], [0.0, 16.3, 17.31], [0.0, 10.51, 28.84], [1.63, 5.89, 28.53], [1.63, 8.39, 28.1], [1.63, 10.74, 27.3], [0.0, 6.44, 26.98], [0.01, 9.43, 26.15], [1.63, 7.73, 25.76], [1.63, 11.47, 25.06], [1.63, 9.08, 24.43], [0.0, 7.34, 24.07], [0.0, 10.4, 23.17], [1.63, 6.01, 22.79], [1.63, 8.4, 22.16], [1.63, 10.78, 21.46], [0.01, 6.37, 21.1], [0.0, 9.48, 20.25], [1.63, 7.7, 19.92], [1.63, 11.41, 19.1], [1.63, 9.0, 18.68], [0.0, 7.36, 18.36], [0.0, 4.38, 28.84], [1.63, 18.16, 28.53], [1.63, 2.25, 28.1], [1.63, 4.61, 27.3], [0.0, 0.3, 26.98], [0.01, 3.29, 26.15], [1.63, 1.59, 25.76], [1.63, 5.34, 25.06], [1.63, 2.95, 24.43], [0.0, 1.21, 24.07], [0.01, 4.27, 23.16], [1.63, 18.29, 22.8], [1.63, 2.28, 22.13], [1.63, 4.65, 21.45], [0.01, 0.27, 21.13], [0.0, 3.37, 20.19], [1.63, 1.62, 19.86], [1.63, 5.36, 19.11], [1.63, 2.97, 18.55], [0.0, 1.23, 18.32], [0.0, 16.64, 28.84], [1.63, 12.03, 28.53], [1.63, 14.52, 28.1], [1.63, 16.88, 27.3], [0.0, 12.57, 26.98], [0.01, 15.56, 26.15], [1.63, 13.86, 25.76], [1.63, 17.61, 25.06], [1.63, 15.22, 24.43], [0.0, 13.47, 24.07], [0.0, 16.55, 23.16], [1.63, 12.15, 22.78], [1.63, 14.54, 22.14], [1.63, 16.94, 21.47], [0.01, 12.48, 21.08], [0.0, 15.6, 20.24], [1.63, 13.8, 19.9], [1.63, 17.68, 19.2], [1.63, 15.1, 18.65], [0.0, 13.46, 18.32]], "relaxed_positions_A": [[3.25, 18.4, 7.0], [1.63, 2.3, 7.16], [3.25, 2.3, 9.36], [1.62, 18.4, 9.36], [0.0, 0.0, 11.65], [1.63, 2.3, 11.65], [0.0, 2.32, 14.01], [1.63, 0.07, 13.71], [1.63, 18.09, 16.24], [1.63, 2.37, 16.25], [3.25, 4.6, 7.0], [1.63, 6.9, 7.16], [3.25, 6.9, 9.36], [1.62, 4.6, 9.36], [0.0, 4.6, 11.65], [1.63, 6.9, 11.65], [0.0, 6.95, 13.98], [1.63, 4.6, 14.12], [0.0, 4.45, 16.81], [1.63, 6.6, 16.24], [3.25, 9.2, 7.0], [1.63, 11.5, 7.16], [3.25, 11.5, 9.36], [1.62, 9.2, 9.36], [0.0, 9.2, 11.65], [1.63, 11.5, 11.65], [0.0, 11.37, 14.05], [1.63, 9.17, 14.66], [0.0, 9.89, 16.97], [1.63, 11.99, 16.32], [3.25, 13.8, 7.0], [1.63, 16.1, 7.16], [3.25, 16.1, 9.36], [1.62, 13.8, 9.36], [0.0, 13.8, 11.65], [1.63, 16.1, 11.65], [0.0, 16.15, 13.99], [1.63, 13.65, 13.77], [1.63, 14.61, 16.15], [0.0, 16.3, 17.34], [0.0, 10.52, 28.86], [1.63, 5.9, 28.55], [1.63, 8.4, 28.12], [1.63, 10.75, 27.32], [0.0, 6.44, 27.0], [0.0, 9.43, 26.16], [1.63, 7.73, 25.78], [1.63, 11.48, 25.07], [1.63, 9.09, 24.44], [0.0, 7.35, 24.08], [0.0, 10.4, 23.2], [1.63, 6.03, 22.8], [1.63, 8.4, 22.17], [1.63, 10.78, 21.48], [0.0, 6.37, 21.11], [0.0, 9.5, 20.27], [1.63, 7.71, 19.93], [1.63, 11.38, 19.12], [1.63, 9.01, 18.67], [0.0, 7.37, 18.37], [0.0, 4.38, 28.86], [1.63, 18.17, 28.55], [1.63, 2.26, 28.12], [1.63, 4.62, 27.32], [0.0, 0.31, 27.0], [0.0, 3.3, 26.16], [1.63, 1.6, 25.78], [1.63, 5.35, 25.07], [1.63, 2.95, 24.44], [0.0, 1.21, 24.08], [0.0, 4.27, 23.19], [1.63, 18.31, 22.82], [1.63, 2.3, 22.14], [1.63, 4.66, 21.47], [0.0, 0.27, 21.17], [0.0, 3.4, 20.21], [1.63, 1.6, 19.89], [1.63, 5.33, 19.12], [1.63, 2.95, 18.56], [0.0, 1.21, 18.35], [0.0, 16.65, 28.86], [1.63, 12.04, 28.55], [1.63, 14.53, 28.12], [1.63, 16.89, 27.32], [0.0, 12.58, 27.0], [0.0, 15.57, 26.16], [1.63, 13.87, 25.78], [1.63, 17.61, 25.07], [1.63, 15.22, 24.44], [0.0, 13.48, 24.08], [0.0, 16.53, 23.2], [1.63, 12.16, 22.79], [1.63, 14.53, 22.16], [1.63, 16.95, 21.5], [0.0, 12.48, 21.1], [0.0, 15.64, 20.27], [1.63, 13.8, 19.92], [1.63, 17.64, 19.22], [1.63, 15.1, 18.66], [0.0, 13.48, 18.35]], "largest_force_eV_per_A": 0.021}, "notes_on_the_results": {"warnings": ["The joined cell has rearranged, moving an atom of Au in MgAu by 2.0 Å, and another search could end elsewhere."]}, "run_times": ["structure search with the learned potential PET-MAD and D3 (100 atoms): 193 s on 16 vCPUs (AMD EPYC).", "r²SCAN+rVV10 relaxation of a slab in our DFT code, 7 runs (40 to 100 atoms): 34 to 437 s each on 16 vCPUs (AMD EPYC).", "r²SCAN+rVV10 single point of a slab in our DFT code, 7 runs (40 to 100 atoms): 20 to 317 s each on 16 vCPUs (AMD EPYC, Intel Xeon)."]}